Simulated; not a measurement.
{"formula": "La5Si3", "space_group": "I4/mcm", "property": "relaxed structure and ground state", "method": {"name": "r²SCAN+D4", "program": "dft", "in_general": "The crystal is relaxed with density functional theory in a plane-wave PAW code, using r²SCAN+D4, with spin. That is r²SCAN, a meta-GGA functional, with the D4 correction for dispersion forces. DFT starts from a learned potential's guess (PET-MAD or PET-OMat) where that lies near the starting structure, and from the starting structure too where the guess goes far. A few collinear magnetic orders are tried wherever a moment survives, and the relaxation keeps the starting symmetry unless such an order lowers it. All this is at 0 K, for perfectly ordered crystals, without zero-point energy, spin–orbit coupling or a Hubbard U. D4 adds an attraction between pairs of atoms, whose strength goes by their elements, their numbers of neighbours and their estimated charges, and a term for triples. For many elements the pairs' strength can change abruptly with the number of neighbours, which put steps of up to 40 meV per atom in the energies of their measured crystals as we scaled the cells. Such steps turned up with Be, Na, Mg, K, Ca, Cr, Mn, Fe, Co, Ni, Rb, Sr, Tc, Ru, Pd, In, Sn, Cs, Ba, Eu, Re, Os, Tl and Pb, though seldom with some of them. Smaller ones, of up to about 7 meV per atom, also turned up with some of the other elements, most often Mo and W."}, "values": {"volume_Å3_per_atom": 28.01, "density_g_per_cm3": 5.77, "formation_energy_eV_per_atom": -0.685, "band_gap_eV": 0.0, "magnetic_order": "ferromagnetic", "net_spin_moment_μB_per_formula_unit": 0.91, "largest_atomic_spin_moment_μB": 0.35}, "structure": {"cell": {"a": 8.015, "c": 13.951}, "sites": [["La", "4c", 0, 0, 0], ["La", "16l", 0.179, 0.679, 0.1475], ["Si", "4a", 0, 0, 0.25], ["Si", "8h", 0.3888, 0.8888, 0]], "relaxed_in": "r²SCAN+D4", "starting_structure": "a measured one from the Crystallography Open Database", "before_relaxation": {"space_group": "I4/mcm", "cell": {"a": 7.976, "c": 14.107}, "sites": [["La", "4c", 0, 0, 0], ["La", "16l", 0.1769, 0.6769, 0.1466], ["Si", "4a", 0, 0, 0.25], ["Si", "8h", 0.3865, 0.8865, 0]]}}, "measured": ["Measured at an unlisted temperature: a = 7.976 Å and c = 14.107 Å (Gout et al., Journal of Alloys and Compounds 338, 153, 2002; COD 1531377). The relaxed volume is 0.1% smaller. In the measured cell, the relaxed fractional coordinates put every atom within 0.03 Å of its measured place."], "notes_on_the_results": {"notes": ["Relaxed La₅Si₃: space group I4/mcm, 16 atoms in the primitive cell, 28.01 Å³ per atom, 5.77 g/cm³", "Neighbours: La1 has 6 Si (4 at 3.24 and 2 at 3.49 Å) and 8 La at 3.59 Å. La2 has 5 Si (1 at 3.14, 2 at 3.15 and 2 at 3.27 Å) and 11 La (3 at 3.28 to 3.59 and 8 at 4.05 to 4.17 Å). Si1 has 10 La (8 at 3.27 and 2 at 3.49 Å). Si2 has 1 Si at 2.52 Å and 8 La (2 at 3.14, 4 at 3.15 and 2 at 3.24 Å).", "Formation energy: −0.685 eV per atom, from double hcp La (space group P6_3/mmc) and Si (space group Fd-3m).", "Magnetism: ferromagnetic, with a net moment of 0.91 μB per formula unit (μ₀M = 0.047 T). The moments within atomic spheres, whose radii are about 0.4 of each atom's shortest bond and so grow with it, are La1 0.35, La2 0.05, Si1 −0.04 μB.", "This is the lowest state found from nine collinear starts. On the structure relaxed from parallel spins, rougher runs with fewer k-points give the states these energies in meV per magnetic atom, by the share of La1–La1 pairs that are opposed: parallel, 0; 1/4 at 5.67 Å and none at 6.98 Å, +33; none at 5.67 Å and all at 6.98 Å, +37; half at 5.67 Å and half at 6.98 Å (0.2 μB on La), +44. With each relaxed and with the full k-points, the best other state of short period lies 38 meV per magnetic atom higher. An order that turns over less often, as with two layers up and two down, or unevenly, as with one spin in four, lies closer to parallel spins, at +33 meV per magnetic atom in the rougher runs, but isn't counted as the best other state. The list leaves out the state without moments, which lies at +56. The atoms that count as magnetic here are 1/5 of the La.", "Band gap (r²SCAN+D4): none, so it is a metal. The density of states at the Fermi level, averaged over about 0.1 eV, is 0.65 per eV per atom. Its spin polarisation is 41%, in favour of the majority spin."]}, "run_times": {"this_calculation": ["r²SCAN+D4 single point, 4 runs (16 atoms): from 8 s (75 k-points, light settings) to 78 s (75 k-points, spin-polarised, light settings) on 4 vCPUs, summing to 2.7 min.", "r²SCAN+D4 single point, 10 runs (spin-polarised): from 15 s (32 atoms, 36 k-points, light settings) to 2.8 min (64 atoms, 32 k-points, light settings) on 16 vCPUs, summing to 9.8 min.", "r²SCAN+D4 relaxation, 2 runs (spin-polarised, 5 steps): 26 s (16 atoms, 5×5×5 k-mesh) and 3.4 min (32 atoms, 75 k-points) on 16 vCPUs (AMD EPYC).", "r²SCAN+D4 single point (16 atoms, 75 k-points, spin-polarised, light settings): 12 s on 16 vCPUs (AMD EPYC).", "r²SCAN+D4 single point with band energies (16 atoms, 200 k-points, bands at 59 k-points, spin-polarised): 66 s on 16 vCPUs (Intel Xeon).", "Together these used 4.2 vCPU-hours."]}}